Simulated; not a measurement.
{"formula": "Nb4Co2N", "space_group": "Fd-3m", "property": "shifts of the vibrations at Γ with pressure", "method": {"name": "harmonic modes at Γ, from force constants by displacements in r²SCAN, in cells with 2% less and more volume, with the shape and atoms relaxed, in the same magnetic order", "program": "The DFT code, with our own scripts for the modes and their slopes", "known_error": "In our only test on a metal, Sb, the slope was nearly twice the measured one, while in 14 insulators without moments, half of 62 measured slopes, all under 10 cm⁻¹ per GPa, were met within 0.4."}, "notes": ["A Grüneisen parameter is −d ln ν/d ln V, and a slope is that times the frequency over the bulk modulus, both at zero pressure and 0 K.", "In our tests, two codes' Grüneisen parameters differed by up to 0.15 for lines above 170 cm⁻¹, and mostly by up to 0.4 for those from 90 to 150, and none under 90 was compared. For a line near 90 cm⁻¹ that pressure softens fast, they were −5.9 and −4.4.", "In our tests on 20 non-magnetic metals in r²SCAN, 1.5 times the k-points along each axis changed the highest line's Grüneisen parameter by 3% or less in 18, and by 10 and 14% in the other two.", "The k-points can move a metal's low modes far: in our tests a denser mesh raised one by half in one metal, and made a large imaginary one real in another.", "The remaining notes are on the crystal's structure and ground state.", "r²SCAN can give a metal moments that are too large, or that the real one lacks, and can choose the wrong order."], "caution": "Some of these results are doubtful; see the notes after them.", "structure": {"origin_choice": 2, "cell": {"a": 11.601}, "sites": [["Nb", "16c", 0, 0, 0], ["Nb", "48f", 0.4385, 0.125, 0.125], ["Co", "32e", 0.2076, 0.2076, 0.2076], ["N", "16d", 0.5, 0.5, 0.5]], "relaxed_in": "r²SCAN", "starting_structure": "a calculated one from the Materials Project"}, "values": {"highest_mode_slope_cm-1_per_GPa": 4.0, "highest_mode_gruneisen_parameter": 1.64, "least_gruneisen_parameter_of_modes_from_50_cm-1": 0.8, "modes": [{"frequency_cm-1": 79, "symmetry": "Eu", "allowed_in": "neither Raman nor infrared", "gruneisen_parameter": 0.8, "slope_cm-1_per_GPa": 0.3, "kinetic_energy_and_motion": "Nb 89%"}, {"frequency_cm-1": 92, "symmetry": "T1u", "allowed_in": "infrared", "gruneisen_parameter": 2.7, "slope_cm-1_per_GPa": 1.1, "kinetic_energy_and_motion": "Co 52%, Nb 48%"}, {"frequency_cm-1": 123, "symmetry": "T2u", "allowed_in": "neither Raman nor infrared", "gruneisen_parameter": 1.3, "slope_cm-1_per_GPa": 0.7, "kinetic_energy_and_motion": "Nb 79%, Co 21%"}, {"frequency_cm-1": 141, "symmetry": "T2g", "allowed_in": "Raman", "gruneisen_parameter": 1.4, "slope_cm-1_per_GPa": 0.9, "kinetic_energy_and_motion": "Co 67%, Nb 33%"}, {"frequency_cm-1": 148, "symmetry": "Eg", "allowed_in": "Raman", "gruneisen_parameter": 1.2, "slope_cm-1_per_GPa": 0.8, "kinetic_energy_and_motion": "Nb 98%"}, {"frequency_cm-1": 149, "symmetry": "T1g", "allowed_in": "neither Raman nor infrared", "gruneisen_parameter": 1.2, "slope_cm-1_per_GPa": 0.8, "kinetic_energy_and_motion": "Nb 66%, Co 34%"}, {"frequency_cm-1": 151, "symmetry": "T2u", "allowed_in": "neither Raman nor infrared", "gruneisen_parameter": 1.7, "slope_cm-1_per_GPa": 1.1, "kinetic_energy_and_motion": "Nb 56%, Co 43%"}, {"frequency_cm-1": 154, "symmetry": "T1u", "allowed_in": "infrared", "gruneisen_parameter": 1.7, "slope_cm-1_per_GPa": 1.1, "kinetic_energy_and_motion": "Co 68%, Nb 30%"}, {"frequency_cm-1": 163, "symmetry": "Eu", "allowed_in": "neither Raman nor infrared", "gruneisen_parameter": 1.0, "slope_cm-1_per_GPa": 0.7, "kinetic_energy_and_motion": "Nb 57%, Co 42%"}, {"frequency_cm-1": 168, "symmetry": "A2u", "allowed_in": "neither Raman nor infrared", "gruneisen_parameter": 1.1, "slope_cm-1_per_GPa": 0.8, "kinetic_energy_and_motion": "Co 65%, Nb 35%"}, {"frequency_cm-1": 168, "symmetry": "T2g", "allowed_in": "Raman", "gruneisen_parameter": 1.2, "slope_cm-1_per_GPa": 0.9, "kinetic_energy_and_motion": "Nb 75%, Co 25%"}, {"frequency_cm-1": 178, "symmetry": "T1u", "allowed_in": "infrared", "gruneisen_parameter": 0.96, "slope_cm-1_per_GPa": 0.7, "kinetic_energy_and_motion": "Nb 96%"}, {"frequency_cm-1": 182, "symmetry": "T1g", "allowed_in": "neither Raman nor infrared", "gruneisen_parameter": 2.22, "slope_cm-1_per_GPa": 1.8, "kinetic_energy_and_motion": "Co 64%, Nb 36%"}, {"frequency_cm-1": 187, "symmetry": "T1g", "allowed_in": "neither Raman nor infrared", "gruneisen_parameter": 2.76, "slope_cm-1_per_GPa": 2.2, "kinetic_energy_and_motion": "Nb 99%"}, {"frequency_cm-1": 194, "symmetry": "Eg", "allowed_in": "Raman", "gruneisen_parameter": 2.13, "slope_cm-1_per_GPa": 1.8, "kinetic_energy_and_motion": "Co 98%"}, {"frequency_cm-1": 195, "symmetry": "T1u", "allowed_in": "infrared", "gruneisen_parameter": 1.97, "slope_cm-1_per_GPa": 1.7, "kinetic_energy_and_motion": "Nb 79%, Co 21%"}, {"frequency_cm-1": 205, "symmetry": "T2g", "allowed_in": "Raman", "gruneisen_parameter": 1.76, "slope_cm-1_per_GPa": 1.6, "kinetic_energy_and_motion": "Co 86%"}, {"frequency_cm-1": 206, "symmetry": "A1g", "allowed_in": "Raman", "gruneisen_parameter": 2.2, "slope_cm-1_per_GPa": 2.0, "kinetic_energy_and_motion": "Nb 62%, Co 38%"}, {"frequency_cm-1": 209, "symmetry": "A2u", "allowed_in": "neither Raman nor infrared", "gruneisen_parameter": 1.46, "slope_cm-1_per_GPa": 1.3, "kinetic_energy_and_motion": "Nb 92%"}, {"frequency_cm-1": 222, "symmetry": "T2g", "allowed_in": "Raman", "gruneisen_parameter": 2.13, "slope_cm-1_per_GPa": 2.0, "kinetic_energy_and_motion": "Nb 79%, Co 21%"}, {"frequency_cm-1": 224, "symmetry": "A1g", "allowed_in": "Raman", "gruneisen_parameter": 1.68, "slope_cm-1_per_GPa": 1.6, "kinetic_energy_and_motion": "Co 62%, Nb 38%"}, {"frequency_cm-1": 227, "symmetry": "T1u", "allowed_in": "infrared", "gruneisen_parameter": 1.71, "slope_cm-1_per_GPa": 1.7, "kinetic_energy_and_motion": "Nb 97%"}, {"frequency_cm-1": 227, "symmetry": "T2u", "allowed_in": "neither Raman nor infrared", "gruneisen_parameter": 1.28, "slope_cm-1_per_GPa": 1.3, "kinetic_energy_and_motion": "Nb 76%, Co 19%"}, {"frequency_cm-1": 240, "symmetry": "T1u", "allowed_in": "infrared", "gruneisen_parameter": 2.41, "slope_cm-1_per_GPa": 2.5, "kinetic_energy_and_motion": "Nb 67%, Co 33%"}, {"frequency_cm-1": 244, "symmetry": "T2u", "allowed_in": "neither Raman nor infrared", "gruneisen_parameter": 1.93, "slope_cm-1_per_GPa": 2.0, "kinetic_energy_and_motion": "Nb 81%, Co 17%"}, {"frequency_cm-1": 248, "symmetry": "Eu", "allowed_in": "neither Raman nor infrared", "gruneisen_parameter": 2.06, "slope_cm-1_per_GPa": 2.2, "kinetic_energy_and_motion": "Nb 52%, Co 48%"}, {"frequency_cm-1": 254, "symmetry": "A2u", "allowed_in": "neither Raman nor infrared", "gruneisen_parameter": 1.88, "slope_cm-1_per_GPa": 2.1, "kinetic_energy_and_motion": "Nb 71%, Co 28%"}, {"frequency_cm-1": 263, "symmetry": "T2g", "allowed_in": "Raman", "gruneisen_parameter": 1.99, "slope_cm-1_per_GPa": 2.3, "kinetic_energy_and_motion": "Nb 99%"}, {"frequency_cm-1": 511, "symmetry": "T2u", "allowed_in": "neither Raman nor infrared", "gruneisen_parameter": 2.0, "slope_cm-1_per_GPa": 4.5, "kinetic_energy_and_motion": "N 91%; stretches Nb–N"}, {"frequency_cm-1": 521, "symmetry": "T1u", "allowed_in": "infrared", "gruneisen_parameter": 2.02, "slope_cm-1_per_GPa": 4.6, "kinetic_energy_and_motion": "N 90%; stretches Nb–N"}, {"frequency_cm-1": 557, "symmetry": "T1u", "allowed_in": "infrared", "gruneisen_parameter": 1.69, "slope_cm-1_per_GPa": 4.1, "kinetic_energy_and_motion": "N 99%; stretches Nb–N"}, {"frequency_cm-1": 562, "symmetry": "A2u", "allowed_in": "neither Raman nor infrared", "gruneisen_parameter": 1.62, "slope_cm-1_per_GPa": 4.0, "kinetic_energy_and_motion": "N 99%; stretches Nb–N"}, {"frequency_cm-1": 563, "symmetry": "Eu", "allowed_in": "neither Raman nor infrared", "gruneisen_parameter": 1.64, "slope_cm-1_per_GPa": 4.0, "kinetic_energy_and_motion": "N 99%; stretches Nb–N"}], "bulk_modulus_GPa": 230}, "ground_state": {"method": "r²SCAN", "program": "dft", "energy_above_hull_meV_per_atom": 0, "magnetic_order": "ferromagnetic"}, "notes_on_the_results": {"notes": ["If it's really a metal, free electrons largely hide the infrared lines.", "A separate calculation of its harmonic spectrum, by frozen waves, found no imaginary mode at its own wavevectors."]}, "run_times": {"this_property": ["r²SCAN relaxation in a fixed cell, 3 runs (28 atoms, 6×6×6 k-mesh, spin-polarised): from 31 s (2 steps) to 53 s (4 steps) on 16 vCPUs (AMD EPYC), summing to 2.2 min.", "r²SCAN finite-difference Γ-point phonons with their ground state, 3 runs (28 atoms, 6×6×6 k-mesh, spin-polarised): 25 to 42 min each on 16 vCPUs, summing to 99 min.", "Together these used 27 vCPU-hours."]}}